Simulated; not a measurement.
{"series": "A free film of polar orthorhombic (Pca2₁) HfO2 with (100) faces, 2 layers of cations thick, bare", "what_changes": "the strain", "about": "These values are gathered from the members' own records, and the series may have further members that aren't given here. A pair of members is compared in the methods that have both. The methods disagree on it if two put it in opposite orders, each by more than any stated margin, and it's otherwise too close to tell if one is within that margin. Signs are counted likewise. A percentage is null where the mean size is within the margin. Agreement between methods doesn't show that they're right.", "quantities": [{"quantity": "the film's energy over the compound's usual crystal, in meV per cation", "methods_and_checks": ["Single points, in VASP unless another code is named, on r²SCAN+rVV10 structures that the learned potential PET-MAD searched, at 0 K with static nuclei. One-shot HSE06 is HSE06's energy and levels on r²SCAN+rVV10's orbitals, without self-consistency. r²SCAN+rVV10's bare surface energies, as means over Wulff shapes, against 17 measured on oxides, nearly all by calorimetry on powders: 28% off on average (our mark is 25%), and 7 are too large in size; the changes between them are 79% off (mark 50%), and 37 of 49 go the right way. This missed our marks. The measurements disagree too: monoclinic ZrO2 has 3.45 J/m² by its heat of solution (Radha et al., 2009), and 1.93 by that of adsorbing water (Drazin and Castro, 2015). r²SCAN+rVV10's shifts of the outer atoms, against 18 from diffraction on TiO2, Al2O3, MgO and ZnO: 64% off on average (our mark is 40%), and 12 are too large in size; 16 of 18 have the right sign. This missed our marks. A search with twice the effort, from another seed, found a lower form, by over 0.02 J/m², in 0 of 40 bare films that keep their phase. The largest gain was 0.00 J/m², or 0% of their mean surface energy. The records give the forms so found, but a film with no such start may have missed as much."], "members": [{"member": "at its crystal's own lattice", "note": "It has left its phase, as it was cut.", "r²SCAN+rVV10": 1411.3, "r²SCAN": 1224.8, "PBEsol": 1170.8, "LDA": 1371.5, "one-shot HSE06": 1098.0, "HSE06": 1094.4}, {"member": "with its lattice free", "note": "It has left its phase, as it was cut. DFT relaxed no start in that phase.", "r²SCAN+rVV10": 933.5, "r²SCAN": 753.1, "PBEsol": 704.7, "LDA": 891.4, "one-shot HSE06": 626.1, "HSE06": 625.4}], "agreement": {"margin": 8.0, "all methods": {"on_each_member's_sign": {"agree": 2, "disagree": 0}, "on_each_pair's_order": {"agree": 1, "disagree": 0}}, "r²SCAN against r²SCAN+rVV10": {"on_each_member's_sign": {"agree": 2, "disagree": 0}, "on_each_pair's_order": {"agree": 1, "disagree": 0}, "mean_difference": -183.0, "mean_absolute_difference_as_percent_of_the_mean_size": 15.6, "mean_absolute_difference_in_changes_between_members_as_percent_of_their_mean_size": 1.3}, "PBEsol against r²SCAN+rVV10": {"on_each_member's_sign": {"agree": 2, "disagree": 0}, "on_each_pair's_order": {"agree": 1, "disagree": 0}, "mean_difference": -235.0, "mean_absolute_difference_as_percent_of_the_mean_size": 20.0, "mean_absolute_difference_in_changes_between_members_as_percent_of_their_mean_size": 2.4}, "LDA against r²SCAN+rVV10": {"on_each_member's_sign": {"agree": 2, "disagree": 0}, "on_each_pair's_order": {"agree": 1, "disagree": 0}, "mean_difference": -40.9, "mean_absolute_difference_as_percent_of_the_mean_size": 3.5, "mean_absolute_difference_in_changes_between_members_as_percent_of_their_mean_size": 0.5}, "one-shot HSE06 against r²SCAN+rVV10": {"on_each_member's_sign": {"agree": 2, "disagree": 0}, "on_each_pair's_order": {"agree": 1, "disagree": 0}, "mean_difference": -310.0, "mean_absolute_difference_as_percent_of_the_mean_size": 26.5, "mean_absolute_difference_in_changes_between_members_as_percent_of_their_mean_size": 1.2}, "HSE06 against r²SCAN+rVV10": {"on_each_member's_sign": {"agree": 2, "disagree": 0}, "on_each_pair's_order": {"agree": 1, "disagree": 0}, "mean_difference": -312.0, "mean_absolute_difference_as_percent_of_the_mean_size": 26.7, "mean_absolute_difference_in_changes_between_members_as_percent_of_their_mean_size": 1.8}}}, {"quantity": "the film's gap, in eV", "methods_and_checks": ["Single points, in VASP unless another code is named, on r²SCAN+rVV10 structures that the learned potential PET-MAD searched, at 0 K with static nuclei. One-shot HSE06 is HSE06's energy and levels on r²SCAN+rVV10's orbitals, without self-consistency. The crystals' ionisation energies in HSE06, one-shot or self-consistent, against 9 from photoemission on oxides and GaN: 7% off on average (our mark is 10%), and 3 are too large in size; the changes between them are 71% off (mark 50%), and 24 of 27 go the right way. This missed our marks. A search with twice the effort, from another seed, found a lower form, by over 0.02 J/m², in 0 of 40 bare films that keep their phase. The largest gain was 0.00 J/m², or 0% of their mean surface energy. The records give the forms so found, but a film with no such start may have missed as much. One-shot gaps are wider than self-consistent ones by 10% in TiO2, 32% in CeO2, and within 5% of them in our other compounds that had both."], "members": [{"member": "at its crystal's own lattice", "note": "It has left its phase, as it was cut.", "r²SCAN+rVV10": 4.65, "one-shot HSE06": 5.9, "HSE06": 5.79}, {"member": "with its lattice free", "note": "It has left its phase, as it was cut. DFT relaxed no start in that phase.", "r²SCAN+rVV10": 5.61, "one-shot HSE06": 6.91, "HSE06": 6.79}], "agreement": {"margin": 0.05, "all methods": {"on_each_member's_sign": {"agree": 2, "disagree": 0}, "on_each_pair's_order": {"agree": 1, "disagree": 0}}, "one-shot HSE06 against r²SCAN+rVV10": {"on_each_member's_sign": {"agree": 2, "disagree": 0}, "on_each_pair's_order": {"agree": 1, "disagree": 0}, "mean_difference": 1.27, "mean_absolute_difference_as_percent_of_the_mean_size": 24.9, "mean_absolute_difference_in_changes_between_members_as_percent_of_their_mean_size": 5.2}, "HSE06 against r²SCAN+rVV10": {"on_each_member's_sign": {"agree": 2, "disagree": 0}, "on_each_pair's_order": {"agree": 1, "disagree": 0}, "mean_difference": 1.16, "mean_absolute_difference_as_percent_of_the_mean_size": 22.6, "mean_absolute_difference_in_changes_between_members_as_percent_of_their_mean_size": 4.2}}}]}